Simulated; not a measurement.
{"formula": "WMo2Te4Se2", "space_group": "P3m1", "property": "infrared spectrum", "method": {"name": "r²SCAN+rVV10, from the harmonic vibrations at Γ and the Born charges, with the response to a field in r²SCAN", "program": "dft", "known_error": "In our tests of r²SCAN on 200 measured infrared and Raman lines of 41 crystals, half of the frequencies were within 1.6% and nine in ten within 7%, soft ones worst, but no intensity was compared with a measurement."}, "notes": ["By symmetry, the optical modes are 8A1 + 8E, seen in both Raman and infrared spectra.", "Only a few kinds of bond are examined in naming a mode's motion, so it may also stretch others.", "The lines are at their harmonic, transverse frequencies. Stability away from Γ wasn't calculated. Intensities are areas, averaged over directions and for a mole of the formula as it's written. A relative one has the largest as 100. Brackets give the direction of the field that is absorbed. Only the main shares of the kinetic energy are given.", "The values leave out spin–orbit coupling.", "The remaining notes are on the crystal's structure and ground state.", "Without spin–orbit coupling, a narrow gap in r²SCAN+rVV10 of a compound of Sb, Te, Hg or Tl can be too wide as well as too narrow."], "caution": "Some of these results are doubtful; see the notes after them.", "structure": {"cell": {"a": 3.451, "c": 21.477}, "sites": [["W", "1a", 0, 0, 0], ["Mo", "1a", 0, 0, 0.348], ["Mo", "1b", "1/3", "2/3", 0.6826], ["Te", "1a", 0, 0, 0.5974], ["Te", "1a", 0, 0, 0.7677], ["Te", "1b", "1/3", "2/3", 0.2629], ["Te", "1b", "1/3", "2/3", 0.4332], ["Se", "1b", "1/3", "2/3", 0.0752], ["Se", "1b", "1/3", "2/3", 0.9248]], "relaxed_in": "r²SCAN+rVV10", "starting_structure": "a calculated one from the Alexandria database"}, "values": {"infrared_active_lines": 16, "strongest_line_cm-1": 241, "its_intensity_km_per_mol": 331, "total_intensity_km_per_mol": 620, "highest_polar_longitudinal_frequency_cm-1": 296, "lines": [{"frequency_cm-1": 6, "symmetry": "E (⊥ c)", "relative_intensity": 0, "raman_active": true, "kinetic_energy": "Te 34%, W 29%, Se 25%"}, {"frequency_cm-1": 20, "symmetry": "E (⊥ c)", "relative_intensity": 0, "raman_active": true, "kinetic_energy": "Te 63%, Mo 23%"}, {"frequency_cm-1": 28, "symmetry": "A1 (∥ c)", "relative_intensity": 0, "raman_active": true, "kinetic_energy": "Te 40%, W 24%, Se 20%"}, {"frequency_cm-1": 31, "symmetry": "A1 (∥ c)", "relative_intensity": 0, "raman_active": true, "kinetic_energy": "Te 56%, Mo 21%"}, {"frequency_cm-1": 120, "symmetry": "E (⊥ c)", "relative_intensity": 0, "raman_active": true, "kinetic_energy": "Te 100%"}, {"frequency_cm-1": 121, "symmetry": "E (⊥ c)", "relative_intensity": 0, "raman_active": true, "kinetic_energy": "Te 100%"}, {"frequency_cm-1": 166, "symmetry": "E (⊥ c)", "relative_intensity": 0, "raman_active": true, "kinetic_energy": "Se 100%", "motion": "stretches W–Se"}, {"frequency_cm-1": 175, "symmetry": "A1 (∥ c)", "relative_intensity": 0, "raman_active": true, "kinetic_energy": "Te 100%"}, {"frequency_cm-1": 177, "symmetry": "A1 (∥ c)", "relative_intensity": 0, "raman_active": true, "kinetic_energy": "Te 100%"}, {"frequency_cm-1": 233, "symmetry": "E (⊥ c)", "relative_intensity": 5, "raman_active": true, "kinetic_energy": "Se 54%, W 46%", "motion": "stretches W–Se"}, {"frequency_cm-1": 241, "symmetry": "E (⊥ c)", "relative_intensity": 100, "raman_active": true, "kinetic_energy": "Mo 73%, Te 27%", "motion": "stretches Mo–Te"}, {"frequency_cm-1": 241, "symmetry": "E (⊥ c)", "relative_intensity": 73, "raman_active": true, "kinetic_energy": "Mo 73%, Te 27%", "motion": "stretches Mo–Te"}, {"frequency_cm-1": 248, "symmetry": "A1 (∥ c)", "relative_intensity": 0, "raman_active": true, "kinetic_energy": "Se 100%", "motion": "stretches W–Se"}, {"frequency_cm-1": 292, "symmetry": "A1 (∥ c)", "relative_intensity": 4, "raman_active": true, "kinetic_energy": "Se 48%, W 41%", "motion": "stretches W–Se"}, {"frequency_cm-1": 295, "symmetry": "A1 (∥ c)", "relative_intensity": 4, "raman_active": true, "kinetic_energy": "Mo 64%, Te 24%", "motion": "stretches Mo–Te"}, {"frequency_cm-1": 296, "symmetry": "A1 (∥ c)", "relative_intensity": 0, "raman_active": true, "kinetic_energy": "Mo 73%, Te 27%", "motion": "stretches Mo–Te"}]}, "ground_state": {"method": "r²SCAN+rVV10", "program": "dft", "energy_above_hull_meV_per_atom": 42, "magnetic_order": "none"}, "notes_on_the_results": {"notes": ["The Born charges, as means over directions and each element's atoms, are −0.84 for W, −2.44 for Mo, 1.21 for Te and 0.43 for Se. A line's dipole needn't follow from the mean Born charges, since their principal values run from −3.20 to −0.91 for Mo and from 0.44 to 1.60 for Te.", "The lowest vibration at Γ, at 6 cm⁻¹, is too near zero to tell whether the crystal would distort.", "In this method a strain lowers the structure's energy, so it is mechanically unstable, and these values are for it undistorted."]}, "run_times": {"this_property": ["r²SCAN+rVV10 finite-difference Γ-point phonons with their ground state (9 atoms, 225 k-points): 64 s on 16 vCPUs (AMD EPYC).", "r²SCAN DFPT permittivity and Born charges with their ground state (9 atoms, 225 k-points, further k-points of its own for the field's response): 65 s on 16 vCPUs (Intel Xeon).", "Together these used 34 vCPU-minutes."]}}